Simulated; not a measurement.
{"formula": "Tl2AgF8", "space_group": "C2/m", "property": "magnetic ordering temperature, exchange couplings and magnons", "method": {"name": "r²SCAN fit to collinear orders' energies, with a classical Monte Carlo", "program": "The DFT code and UppASD 6.0.2", "known_error": "Our tests had too few crystals with such spins to give its error."}, "notes": ["The couplings are from the energies of collinear orders, with the relaxed crystal held. 10 runs were made, in cells of up to 22 atoms. The k-meshes have 60 to 75 points.", "The magnons are from linear spin-wave theory without anisotropy.", "The Curie–Weiss temperature is much rougher than an ordering temperature, and can have the wrong sign where couplings compete.", "A coupling's neighbours are the number of such pairs that an atom of its first site has, on average.", "With the same couplings, quantum spins S would have mean-field and Curie–Weiss temperatures (S + 1)/S times as large as these classical ones.", "The values leave out spin–orbit coupling.", "The remaining notes are on the crystal's structure and ground state.", "r²SCAN can choose the wrong magnetic order, or give one to a crystal that really has none."], "caution": "The crystal's structure or ground state is in some doubt; see the notes after the results.", "values": {"neel_temperature_K": 29, "mean_field_temperature_K": 41, "curie_weiss_temperature_K": -45, "model_keeps_the_order": true, "magnon_bandwidth_meV": 22, "fastest_magnon_speed_km_per_s": 14, "slowest_magnon_speed_km_per_s": 7.8, "mean_spins_with_what_they_induce_μB": {"Ag": 1.0}, "chief_couplings": [{"pair": "Ag–Ag", "distance_Å": 5.16, "neighbours": 2, "spins": "opposed", "J_meV": -1.18}, {"pair": "Ag–Ag", "distance_Å": 5.78, "neighbours": 4, "spins": "opposed", "J_meV": -2.16}, {"pair": "Ag–Ag", "distance_Å": 6.8, "neighbours": 2, "spins": "parallel", "J_meV": -0.19}, {"pair": "Ag–Ag", "distance_Å": 7.07, "neighbours": 4, "spins": "parallel", "J_meV": -0.02}, {"pair": "Ag–Ag", "distance_Å": 8.54, "neighbours": 4, "spins": "opposed", "J_meV": -0.04}]}, "structure": {"cell": {"a": 9.355, "b": 6.802, "c": 5.157, "beta": 102.03}, "sites": [["Tl", "4i", 0.3206, 0, 0.5636], ["Ag", "2a", 0, 0, 0], ["F", "4i", 0.124, 0, 0.7217], ["F", "4i", 0.445, 0, 0.2446], ["F", "8j", 0.1681, 0.2002, 0.2685]], "relaxed_in": "r²SCAN", "starting_structure": "a calculated one from the Alexandria database"}, "ground_state": {"method": "r²SCAN", "program": "dft", "energy_above_hull_meV_per_atom": 38, "magnetic_order": "antiferromagnetic"}, "notes_on_the_results": {"notes": ["They are fitted to E = −Σ J e·e over pairs of unit vectors, so a positive J favours parallel spins. There are 5 couplings, out to 8.5 Å, which take in those of longer bonds. The fit has no separate term for one bond within that reach, at 8.37 Å, so its coupling is either missing or taken in by others. They have as many terms as there are energies, so nothing tests the fit. Divalent silver is like divalent copper, for which KCuF₃ came out over four times too warm, and it has hardly been tested here.", "All of one atom's couplings add up to: Ag +10.7 meV. In such a sum each counts as positive where it favours this order. In the model, parallel spins lie 11 meV per spin above this order, with the structure held.", "In the model this order is stable against every small turn, so no spiral, canting or other order lies lower.", "The remaining notes are on the crystal's structure and ground state.", "Without a U, the gap in r²SCAN of a compound with moments on an open d shell can be several times too narrow."]}, "run_times": {"this_property": ["r²SCAN single point, 10 runs (22 atoms, spin-polarised): from 10 s to 43 s (both of those: 60 k-points) on 16 vCPUs (Intel Xeon), summing to 3.2 min.", "UppASD, classical Heisenberg Monte Carlo temperature scan with the model's ground state and spin waves (2 spins and 16 couplings per cell, supercells of some thousands of spins): 25 s on 16 vCPUs (AMD EPYC).", "Together these used 58 vCPU-minutes."]}}